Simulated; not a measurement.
{"fragment": "Al(CH3)2Cp", "formula": "AlC7H11", "abbreviations": {"Cp": "cyclopentadienyl, C5H5"}, "face": "RuAl(110)", "about": "Part of a network of reactions for the thermal atomic layer deposition of RuAl on itself. The slab was cut from the crystal at rev-vdW-DF2's lattice (a = 2.993 Å), and is 6.3 Å thick, with its lowest 50% of atoms held and Al and Ru outermost. In rev-vdW-DF2 its surface energy is 42% above that of the lowest face that was tried, (100), at chemical potentials midway between those of the film's equilibria with its two neighbouring solids. In rev-vdW-DF2's tests of this slab with Cl, CO and an adatom, a finer k-mesh than the energies' moved an energy of adsorption by up to 0.007 eV (0.4%), a wider cell (where the site was the same) by 0.01 eV (0.6%), and more held layers by 0.05 eV (2.7%), where the percentages are of those energies' mean size. The clean slab has no moment in rev-vdW-DF2, but r²SCAN+rVV10 has a magnetic state that is 1 meV an atom lower, which isn't used.", "method": "Plane-wave PAW DFT. rev-vdW-DF2 made the structures and vibrations, from starts that learned potentials proposed, and r²SCAN+rVV10, optB88-vdW and RPBE are single points on those structures. optB88-vdW is close kin to rev-vdW-DF2, so their agreement shows little, and RPBE has no dispersion, so it binds large fragments too weakly. A star marks what is adsorbed. Each fragment is alone in its cell on a clean face, where a film that grows is crowded and rough. Energies are electronic, with no zero-point energy unless they say so. The slab is Al32Ru32, with its lowest 32 atoms held, in a cell of 1.01 nm² by 25 Å, with a dipole correction. Its k-mesh is 2×2 shifted for structures and 3×3 for energies, which are extrapolated from a Gaussian smearing of 0.2 eV. Each energy had a search for lower electronic states. rev-vdW-DF2's also tested for a magnet, and the other methods have spin only where it found one. Free molecules and solids were relaxed in rev-vdW-DF2 too, in cells and meshes of their own, and each method has one cutoff for them and the slab. Atoms count as bonded within 1.22 times the sum of their covalent radii plus 0.1 Å, and hollows of different stacking aren't told apart. Wavenumbers are with the slab held still, so by the reduced mass the stretch of a bond to one of its atoms is too low, by up to about half where that atom is much the lighter.", "search": "The learned potential PET-MAD relaxed 112 starts, which were made by docking it at random sites. It then tried 96 changes to the lowest. Another learned potential relaxed 144 more starts. DFT relaxed 4 of the proposed structures.", "known_errors": ["Against 9 binding energies of H, O and small molecules on Ru, Rh and Ir, derived from measurements, the mean absolute error was 0.33 eV (29% of the mean size) in rev-vdW-DF2, 0.49 (43%) in r²SCAN+rVV10, 0.33 (29%) in optB88-vdW and 0.29 (25%) in RPBE. In rev-vdW-DF2, all of them were too strong. RPBE's error is mostly that of NH₃ and two alkanes, which it binds too weakly or not at all. In rev-vdW-DF2, 7 differences between them of over 0.2 eV (0.61 on average) were 25% off, and 100% had the right sign. So rev-vdW-DF2 missed our pass mark (0.2 eV and 25%, with differences under 50% off and 85% right in sign). Trends between faces are barely tested. No measured case had a halogen, a precursor or a large ligand, or was on Mo or a compound.", "In all 26 whole reactions that were checked against tabulated enthalpies (of metal halides, carbonyls and RuO₄), all four methods put the way from the gaseous precursor to the film too far uphill, by a mean 1.6 to 1.9 eV a molecule (47% to 57% of the mean size). Their spread doesn't show this error, and how it's shared among the steps is unknown.", "A random 75 early fragments were searched again, about three times as hard and from another seed. In rev-vdW-DF2 that found a state over 0.1 eV lower (3% of a mean formation energy) in 6 of them, by at most 0.8 eV. The larger ones among them had had about 50 to 65 starts on PET-MAD, where later ones have 112."], "first_starts_that_became_something_else_on_PET-MAD": {"Al(CH3)(Cp)* + CH3*": 7, "Al(CH3)2* + (Cp)*": 2, "Al(Cp)* + 2 CH3*": 2, "Al(cyclo[CCHCHCHCH])(CH3)2* + H*": 1, "others": 3}, "adsorption_energy_eV": {"reaction": "Al(CH3)2Cp(g) → Al(CH3)2(Cp)*", "rev-vdW-DF2": -3.04, "r²SCAN+rVV10": -3.42, "optB88-vdW": -2.82, "RPBE": -1.01, "range": "2.41 eV, 94% of their mean size (0.60 eV without RPBE)", "signs": "agree"}, "formation_energy_eV": {"reaction": "Al(solid) + 7 CH4(g) → Al(CH3)2(Cp)* + 8.5 H2(g)", "rev-vdW-DF2": 4.0, "r²SCAN+rVV10": 4.46, "optB88-vdW": 4.02, "RPBE": 6.8, "range": "2.80 eV, 58% of their mean size (0.46 eV without RPBE)", "signs": "agree"}, "desorption": {"about": "Whole, by detailed balance with an ideal gas, assuming that every collision sticks with no barrier, on 15 sites a nm². It may react sooner. The adsorbate's atoms vibrate harmonically on a rigid slab, with imaginary modes and those under 50 cm⁻¹ raised to that, which understates the entropy of what is loosely bound.", "°C": [200, 300, 400], "rev-vdW-DF2_zero_point_change_on_adsorbing_eV": -0.06, "free_energy_of_adsorption_at_10_Pa_eV": {"rev-vdW-DF2": [-1.49, -1.15, -0.82], "r²SCAN+rVV10": [-1.87, -1.53, -1.2], "optB88-vdW": [-1.27, -0.93, -0.6], "RPBE": [0.54, 0.88, 1.21]}, "log10_rate_constant_per_s": {"rev-vdW-DF2": [-12.0, -6.3, -2.4], "r²SCAN+rVV10": [-16.0, -9.6, -5.2], "optB88-vdW": [-9.7, -4.4, -0.7], "RPBE": [9.7, 11.6, 12.9], "range": [25.7, 21.2, 18.1], "range_without_RPBE": [6.3, 5.2, 4.5]}}, "in_rev-vdW-DF2": {"bonded": "Al to 1 Al and 2 Ru; C to 1 Ru (×4)", "bonds_to_the_slab_Å": {"Al1–Ru(s)": [2.58, 2.58], "Al1–Al(s)": [2.6], "C10–Ru(s)": [2.26], "C14–Ru(s)": [2.26], "C16–Ru(s)": [2.25], "C18–Ru(s)": [2.25]}, "own_bonds_Å": {"Al1–C2": 2.01, "Al1–C6": 2.01, "Al1–C12": 2.06, "C10–C12": 1.52, "C12–C14": 1.52, "C14–C16": 1.43, "C10–C18": 1.43, "C16–C18": 1.49}, "bader_charge_e": "not given, as its basins were doubtful", "work_function_eV": {"clean": 4.91, "with_it": 4.08}, "d_band_centre_of_the_bonded_atoms_when_clean_eV": -0.83, "largest_move_of_a_slab_atom_Å": 0.17, "wavenumbers_cm-1": "94 104 125 134 151 200 204 209 249 251 263 265 318 328 359 369 459 525 554 594 600 634 661 726 738 789 790 872 901 916 947 953 983 1030 1036 1142 1167 1172 1219 1281 1308 1322 1331 1343 1372 1380 2668 2675 2750 2932 2934 3006 3007 3052 3059 3068 3075", "poses_and_their_eV_above_it_on_the_structures_mesh": [["Al to 1 Al and 2 Ru; C to 1 Ru (×4)", 0.0], ["Al to 1 Al and 2 Ru; C to 1 Ru (×5); C to 1 Al", 0.03], ["Al to 1 Al and 2 Ru; C to 1 Ru (×3); C to 1 Al and 1 Ru (×2)", 0.35]], "structure_Å": "Al1 0.00 0.00 2.04; C2 0.37 1.88 2.64; H3 0.68 2.75 1.99; H4 1.22 1.78 3.33; H5 -0.53 2.23 3.18; C6 -1.65 -0.97 2.64; H7 -2.28 -0.25 3.18; H8 -2.37 -1.55 1.99; H9 -1.27 -1.74 3.33; C10 3.06 -0.71 2.22; H11 3.42 0.22 2.68; C12 1.64 -1.16 2.50; H13 1.48 -1.05 3.60; C14 1.68 -2.65 2.22; H15 0.93 -3.30 2.68; C16 3.05 -3.07 2.14; H17 3.42 -4.02 2.55; C18 3.91 -1.86 2.14; H19 4.92 -1.89 2.55; Al(s) 1.27 -0.90 -0.05; Ru(s) -1.43 -0.94 0.11; Ru(s) 0.41 1.66 0.11; Ru(s) 3.85 -0.88 0.11; Ru(s) 2.11 -3.34 0.11"}, "doubts": ["Some of these results are doubtful; see the notes after them."], "notes_on_the_results": {"doubts": ["It has a ring that lies on the slab, and holds its Al by only one carbon, so it's well on the way to splitting.", "In DFT 1 of its 4 starts didn't stay whole, and the lowest of those became Al(CH3)2* + (Cp)*, so this minimum may be a high and short-lived one, whose energy is no guide to how strongly the face binds it."]}, "run_times": ["a search for a fragment's poses with the learned potential PET-MAD (83 atoms): 1,078 s on 16 vCPUs (Intel Xeon).", "relaxations with a learned potential, and not DFT (83 atoms): 24 s on one shared H100.", "rev-vdW-DF2 relaxation of a slab, 5 runs (64 to 83 atoms): 22 to 292 s each on 16 vCPUs (AMD EPYC, Intel Xeon).", "rev-vdW-DF2 single point on a slab, with a search for lower electronic states, 4 runs (64 to 83 atoms): 15 to 615 s each on 16 vCPUs (AMD EPYC, Intel Xeon).", "r²SCAN+rVV10 single point on a slab, with a search for lower electronic states, 2 runs (64 to 83 atoms): 84 to 202 s each on 16 vCPUs (AMD EPYC, Intel Xeon).", "optB88-vdW single point on a slab, with a search for lower electronic states, 2 runs (64 to 83 atoms): 29 to 53 s each on 16 vCPUs (AMD EPYC).", "RPBE single point on a slab, with a search for lower electronic states, 2 runs (64 to 83 atoms): 24 to 29 s each on 16 vCPUs (AMD EPYC).", "rev-vdW-DF2 force constants of an adsorbate by finite differences in the DFT code, 4 runs (83 atoms): 276 to 804 s each on 16 vCPUs (AMD EPYC, Intel Xeon)."]}